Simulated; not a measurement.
{"formula": "CuTe", "space_group": "Pmmn", "property": "pair of antisites", "of": {"defect": "Cu and Te on each other's sites", "charge": 0}, "method": {"name": "r²SCAN+rVV10 supercell, relaxed in a fixed cell", "program": "dft", "known_error": "It wasn't checked against measurement; in our tests larger cells changed it by up to 0.52 eV, and may change it by more where the two atoms aren't neighbours or leave their sites."}, "notes": ["The values leave out spin–orbit coupling."], "caution": "Some of these results are doubtful; see the notes after them.", "structure": {"origin_choice": 2, "cell": {"a": 3.239, "b": 3.97, "c": 7.064}, "sites": [["Cu", "2a", 0.25, 0.25, 0.0349], ["Te", "2b", 0.25, 0.75, 0.2694]], "relaxed_in": "r²SCAN+rVV10", "starting_structure": "a measured one from the Crystallography Open Database"}, "values": {"energy_to_exchange_two_nearby_atoms_eV": null}, "ground_state": {"method": "r²SCAN+rVV10", "program": "dft", "energy_above_hull_meV_per_atom": 0, "magnetic_order": "none"}, "notes_on_the_results": {"notes": ["Its energy isn't settled. Of the 18 atoms over 5.1 Å away, it moves 1 by more than the 0.5 Å that is allowed. The largest such move is Cu's 0.55 Å, so the supercell may be too small for it, or the crystal unstable. In a supercell of 48 atoms that repeats every 10.6 Å, the calculation gave 2.49 eV for the exchange of Cu–Te (2.69 Å). A lone swap's energy in this crystal may be very different, so nothing here counts as a value. A learned potential (PET-OMat) gave DFT its first guess."]}, "run_times": {"this_property": ["The learned potential PET-OMat, relaxations of a supercell with an antisite pair (48 atoms, 2 defect positions): 71 s on 16 vCPUs (AMD EPYC).", "r²SCAN+rVV10 relaxation in a fixed cell, 4 runs (48 atoms, 16 k-points): from 59 s (6 steps) to 2.5 min (17 steps) on 16 vCPUs (AMD EPYC), summing to 6.5 min.", "r²SCAN+rVV10 single point, 8 runs (48 atoms): from 61 s (16 k-points, spin-polarised) to 3.7 min (128 k-points) on 16 vCPUs (AMD EPYC), summing to 14 min.", "r²SCAN+rVV10 single point, 2 runs (4 atoms): 6 s (192 k-points) and 15 s (1,536 k-points) on 4 vCPUs (AMD EPYC).", "Together these used 5.8 vCPU-hours.", "Its runs, timed or not, include those on the perfect crystal."]}}